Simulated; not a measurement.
{"formula": "SrRh2Cu", "space_group": "R3m", "property": "magnetic ground state among collinear orders", "method": {"name": "r²SCAN", "program": "dft", "known_error": "On metals with no moment on V to Ni or in an f shell in our tests, it told rightly whether a magnet has a net moment or is an antiferromagnet in 4 of 7, gave moments to 7 of 18 that have no magnetic order, and made weak magnets' moments several times too large. Its competing phases and elements may have used any of our builds. Put on one zero, their energies agreed within 0.13 meV per atom in nine of ten, but about one magnetic run in fifty ended in another state."}, "notes": ["The moments are spins alone, and a site's is that within a sphere whose radius is about 0.4 of its atom's shortest bond.", "A label such as Rh1 counts that element's sites, in the structure's order.", "r²SCAN can give a metal moments that are too large, or that the real one lacks, and can choose the wrong order."], "caution": "Some of these results are doubtful; see the notes after them.", "structure": {"cell": {"a": 4.319, "c": 15.652}, "sites": [["Sr", "3a", 0, 0, 0], ["Rh", "3a", 0, 0, 0.188], ["Rh", "3a", 0, 0, 0.5119], ["Cu", "3a", 0, 0, 0.8112]], "relaxed_in": "r²SCAN", "starting_structure": "a calculated one from the Alexandria database"}, "values": {"magnetic_order": "ferromagnetic", "kind_of_order_is_decided_in_this_method": false, "net_moment_μB_per_formula_unit": 0.98, "magnetisation_T": 0.14, "site_moments_μB": {"Rh1": 0.52, "Rh2": 0.54}, "spin_polarisation_at_fermi_level_percent": -50, "list_of_orders": [{"order": "parallel spins", "energy_meV_per_magnetic_atom": 0}, {"order": "spins opposed in none of the Rh1–Rh2 pairs at 2.50 Å and all at 5.07 Å", "energy_meV_per_magnetic_atom": 1.0}, {"order": "spins opposed in 2/3 of the Rh1–Rh2 pairs at 2.50 Å and none at 5.07 Å (0.2 μB on only half of the Rh)", "energy_meV_per_magnetic_atom": 27}, {"order": "no moments", "energy_meV_per_magnetic_atom": 35}]}, "ground_state": {"method": "r²SCAN", "program": "dft", "energy_above_hull_meV_per_atom": 57}, "notes_on_the_results": {"notes": ["By their coarse meshes of k-points, the list's energies can be several meV off.", "The polarisation is averaged over about 0.1 eV, and is negative since it favours the minority spin.", "The magnetic order is undecided, since the lowest states are too close to rank with confidence. One of them has opposed spins and no net moment, and the values are for another.", "This is the lowest state found from 11 collinear starts. The list's distances and energies, per Rh, are from rougher runs with fewer k-points, on the structure relaxed from parallel spins. With the full k-points, and relaxed only where that promised a gain, the best other state lies 0.1 meV per Rh higher.", "The ground state leaves out spin–orbit coupling, which is strong on Rh, and can change or remove the moments, and with them the order and any gap."]}}